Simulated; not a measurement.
{"formula": "Sm2O2(CN2)", "space_group": "P-3m1", "property": "point defect", "of": {"defect": "interstitial N"}, "method": {"name": "r²SCAN supercell at one k-point, searched from several starting structures in PBEsol, relaxed in VASP, given its energies by single points in our DFT code, corrected for its size, and set against HSE06's band edges", "program": "VASP 6.6.1 for the supercells' structures, with our DFT code for their energies, our DFT code for the band edges and the permittivity, and pydefect 0.10.1 for the correction", "known_error": "This sort of defect wasn't checked systematically, but donors' levels deeper than 0.1 eV were 0.4 eV from measured ones on average, and anion vacancies' 0.6 eV; formation energies were 0.5 eV off for Schottky and Frenkel pairs, nearly all in halides, and a like calculation of neutral oxygen vacancies was 0.8 eV off. All those tests but the oxygen vacancies' had VASP's energies for the supercells, and not our DFT code's. The cells weren't relaxed again in our DFT code, which would usually change the energies only slightly. A capture's relaxation and emission peak are more sensitive to that."}, "notes": ["Charges from +3 to −3 were calculated, in a supercell of 63 atoms whose images lie 10.6 Å apart. There, at one mean-value k-point, away from Γ, VASP relaxed 34 defect structures with PBEsol, and then, with r²SCAN, the best at each charge that the defect held. A relaxation stops, often at its first step in the second functional, once it is predicted to gain under 4 meV more in the first or 8 meV in the second, and that gain is counted. One that runs out of steps may have up to 50 meV left. The size correction (after Kumagai and Oba) uses a static permittivity of 10.5 to 12.1 by axis.", "Aligned by the mean electrostatic potential, HSE06's valence-band top lies 0.54 eV below r²SCAN's, and its conduction-band bottom 0.29 eV above r²SCAN's, whose gap is 4.22 eV with the supercell's settings. The 4f electrons of Sm are held in the core, so any band edge, level or trapping that they would bring is left out. Unless it is said below, a deep level stays put while those edges move, so its depth changes by that edge's shift.", "The remaining notes are on the crystal's structure and ground state.", "Sm is calculated as trivalent, with its 4f electrons held in the core, so their moment and levels are left out. Its PAW file is pslibrary's, regenerated with an added f projector that was set by agreement with VASP.", "Sm's empty 4f level may really lie below the conduction band, and narrow the gap.", "The gap in r²SCAN is usually too narrow, unless a real 4f level lies inside it."], "caution": "Some of these results are doubtful; see the notes after them.", "values": {"host_band_gap_eV": 5.05, "stable_charges": [3, 2, 1, 0, -1, -2, -3], "further_charges_may_be_stable": true, "transition_levels": [{"charges": "+3/+2", "above_valence_band_eV": 0.38, "below_conduction_band_eV": 4.67}, {"charges": "+2/+1", "above_valence_band_eV": 1.09, "below_conduction_band_eV": 3.95}, {"charges": "+1/0", "above_valence_band_eV": 1.21, "below_conduction_band_eV": 3.84}, {"charges": "0/-1", "above_valence_band_eV": 2.24, "below_conduction_band_eV": 2.8}, {"charges": "-1/-2", "above_valence_band_eV": 3.23, "below_conduction_band_eV": 1.82}, {"charges": "-2/-3", "above_valence_band_eV": 3.54, "below_conduction_band_eV": 1.5}], "formation_energy_with_fermi_level_at_valence_band_top_eV": {"+3": 2.29, "+2": 2.67, "+1": 3.76, "0": 4.97, "-1": 7.21, "-2": 10.44, "-3": 13.98}, "formation_energy_with_fermi_level_in_mid_gap_eV": 4.69, "growth_for_these_energies": {"favours_the_defect": "most", "chemical_potentials_from_elements_at_0_K_eV": {"N": -1.03}, "in_equilibrium_with": ["N₂ gas at 1000 K and 1 bar"]}, "opposite_growth": {"chemical_potentials_from_elements_at_0_K_eV": {"N": -1.19}, "in_equilibrium_with": ["elemental C", "solid Sm₂O₃ from the Materials Project", "solid SmN from the Materials Project"], "adds_to_formation_energy_eV": 0.16}, "unpaired_electrons": {"+3": 0, "+2": 1, "+1": 0, "0": 1, "-1": 0, "-2": 1, "-3": 0}, "capture_of_a_carrier": {"charge_before": 0, "captures": "electron", "zero_phonon_line_eV": 2.8, "relaxation_energy_eV": 1.4, "mean_phonon_energy_meV": 90, "huang_rhys_factor": null, "classical_barrier_to_nonradiative_capture_eV": 0.35, "emission_peak_if_radiative_eV": 1.41, "emission_width_at_300_K_eV": 0.86}}, "structure": {"cell": {"a": 3.828, "c": 8.269}, "sites": [["Sm", "2d", "1/3", "2/3", 0.3207], ["C", "1a", 0, 0, 0], ["O", "2d", "1/3", "2/3", 0.6031], ["N", "2c", 0, 0, 0.1485]], "relaxed_in": "r²SCAN", "starting_structure": "a calculated one from the Materials Project"}, "ground_state": {"method": "r²SCAN", "program": "our DFT code", "energy_above_hull_meV_per_atom": 0, "magnetic_order_without_4f_moments": "none"}, "notes_on_the_results": {"notes": ["The formation energies and levels are from single points in our DFT code with r²SCAN, at the same k-point, on the structures that VASP relaxed: the perfect cell's and the defect's at charges of +3, +2, +1, 0, −1, −2 and −3. The elements' energies are our DFT code's too, as the chemical potentials are. The structures, the spins, the orbitals that decide which states count and the relaxation that follows a capture are VASP's. So are r²SCAN's own gap and band edges above, and the energy by which the perfect crystal traps a carrier, which therefore compares only roughly with the energies here. Our DFT code holds the 4f electrons of Sm in the core too, with an f projector that was set by agreement with VASP.", "At a charge of −3, it has 1 C at 1.35 Å. At a charge of −2, with one unpaired electron and 56% of the atoms' spin on one N, it has 1 C at 1.34 Å. At a charge of −1, it has 1 C at 1.35 Å, and one N atom has moved 1.0 Å away from it. At a charge of 0, with one unpaired electron and 87% of the atoms' spin on two N, it has 1 C at 1.37 Å and 1 N at 1.48 Å, and one N atom has moved 0.9 Å away from it. At a charge of +1, it has 2 O at 1.48 Å.", "From its element at 0 K, whatever else that would form, it costs 1.03 eV less.", "At a charge of 0 the defect can capture an electron from the conduction-band bottom, which frees 2.80 eV. The atoms then move, by 3.7 amu^½ Å in mass-weighted distance, and give 1.40 eV to phonons, so the emission peaks at 1.41 eV. Of that relaxation, 0.37 eV is the correction for the cell's size, mostly for the ions' polarisation beyond it. The motion and its forces are only those within the cell. By the forces that set off that motion, the phonons' mean energy is 90 meV, and so the Huang–Rhys factor is 15. That makes the band 0.84 eV wide at half its height in the cold, and 0.86 eV at 300 K. The two states' parabolas cross 0.35 eV up, which is the classical barrier to capture without light. Any error in HSE06's gap passes into these energies. Stiff modes rule the phonons' mean energy, and far softer ones the atoms' motion, so that Huang–Rhys factor can't be trusted. In our tests in GaN, this method's emission peaks were 0.15 to 0.9 eV too low.", "The search stops at a charge of +3, though the defect has more electrons to lose. So a level may be missing, and the formation energy too high where the Fermi level is low.", "N₂ and O₂ are taken as no richer than at 1000 K and 1 bar, and all else is at 0 K. With the Fermi level less than 0.39 eV below the conduction-band bottom its energy is below zero, so it would form until it had pushed the Fermi level back.", "The size correction reaches 1.7 eV, so the energy at a charge of +3 is less sure. The level (+3/+2) lies inside r²SCAN's own valence band, and would leave the gap if it moved with that edge to HSE06's. By this method, the last hole at a charge of +3 is bound hardly more deeply, if at all, than one that traps itself in the perfect crystal, which gains 0.39 eV with its self-interaction avoided. So it may belong or pass to the host, and that charge may not be stable. The charge +1 is stable by only 0.06 eV, which is within this method's error, so it may not be stable at all. Its structure at a charge of +3 and +2 isn't described here, and may differ by bonds that are broken or made. Each charge's spin was chosen at a k-point that splits degenerate levels, and in PBEsol unless another came close there, so a higher one may be the true one. Only its likeliest places were calculated, so a lower one may have been missed. Only the nearest neighbours are listed, so longer bonds may be left out. HSE06 often makes so wide a gap too narrow, by a few tenths of an eV or, in the widest, by over 2 eV, so levels may lie further from one edge or both than is given, and one just inside the true gap may be missed. The edges' error also passes into the formation energies of charged states, and of those with a shallow or localised carrier."]}, "run_times": {"this_property": ["Our DFT code, r²SCAN single point (7 atoms, 108 k-points): 4 s on 4 vCPUs (Intel Xeon).", "Our DFT code, HSE06 single point with band energies (7 atoms, 75 k-points, bands at 2 k-points): 15 s on 16 vCPUs (Intel Xeon).", "Our DFT code, r²SCAN single point with band energies (7 atoms, 243 k-points, bands at 4 k-points): 6 s on 4 vCPUs (Intel Xeon).", "Our DFT code, r²SCAN DFPT Γ-point phonons, permittivity and Born charges with their ground state (7 atoms, 108 k-points, 144-point k-mesh for the field's response in a reduced basis, 400-point k-mesh for the sum of the electric susceptibility): 2.1 min on 4 vCPUs (AMD EPYC).", "pydefect, finite-size charge corrections, 47 runs: 2 to 3 s each on 4 vCPUs, summing to 1.7 min.", "Our DFT code, r²SCAN single point, 8 runs (1 k-point): from 6 s (64 atoms, charged cell) to 11 s (64 atoms, spin-polarised) on 16 vCPUs (Intel Xeon), summing to 67 s.", "Its runs, timed or not, include those on the perfect crystal, and any on an element, but not those behind its hull of competing phases."]}}